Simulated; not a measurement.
{"formula": "C11H13CuN5O4", "space_group": "P-1", "property": "band gap", "method": {"name": "HSE06, without phonons or spin–orbit coupling", "program": "dft", "known_error": "In our tests on nine magnetic oxides of copper, HSE06's gap was always wider than the measured one, by 1.4 eV on average."}, "notes": ["Excitations within a partly filled d shell can absorb light far below this gap.", "Coordinates of k are in the reciprocal axes of the conventional cell.", "The remaining notes are on the crystal's structure and ground state.", "r²SCAN binds monovalent Cu in oxides too weakly against divalent Cu and the metal, by about 0.1 eV for each Cu atom in our test against measurement. So it makes Cu₂O unstable against CuO and Cu, though the real one is stable.", "r²SCAN+rVV10 can choose the wrong magnetic order, or give one to a crystal that really has none."], "values": {"band_gap_eV": 3.13, "gap_type": "indirect, but nearly direct", "valence_top_at": "zone-boundary point k = (0, 0, 0.5)", "conduction_bottom_at": "zone-boundary point k = (0.5, 0.5, 0.5)", "least_direct_gap_eV": 3.15, "least_direct_gap_at": "zone-boundary point k = (0, 0, 0.5)", "sizes_of_the_largest_moments_within_atomic_spheres_μB": {"Cu": 0.76}}, "structure": {"cell": {"a": 7.845, "b": 8.466, "c": 10.969, "alpha": 69.05, "beta": 76.42, "gamma": 66.3}, "sites": [["Cu", "2i", 0.0003, 0.361, 0.1015], ["C", "2i", 0.0883, 0.9777, 0.7388], ["C", "2i", 0.1083, 0.8256, 0.4032], ["C", "2i", 0.13, 0.2797, 0.6309], ["C", "2i", 0.1423, 0.9879, 0.3523], ["C", "2i", 0.2137, 0.5722, 0.0981], ["C", "2i", 0.2884, 0.9954, 0.4025], ["C", "2i", 0.2931, 0.3085, 0.8934], ["C", "2i", 0.3313, 0.6998, 0.5337], ["C", "2i", 0.3507, 0.5984, 0.1584], ["C", "2i", 0.3671, 0.7844, 0.1004], ["C", "2i", 0.4832, 0.1999, 0.8409], ["O", "2i", 0.1584, 0.441, 0.1641], ["O", "2i", 0.1657, 0.6772, 0.9875], ["O", "2i", 0.224, 0.4722, 0.8278], ["O", "2i", 0.2229, 0.2302, 0.0027], ["N", "2i", 0.0172, 0.1099, 0.2624], ["N", "2i", 0.04, 0.1492, 0.6562], ["N", "2i", 0.1997, 0.6761, 0.4922], ["N", "2i", 0.3435, 0.1375, 0.363], ["N", "2i", 0.3789, 0.8468, 0.4957], ["H", "2i", 0.1306, 0.3557, 0.5274], ["H", "2i", 0.0569, 0.3739, 0.6886], ["H", "2i", 0.2014, 0.9222, 0.7992], ["H", "2i", 0.2331, 0.8883, 0.1165], ["H", "2i", 0.2742, 0.2075, 0.6538], ["H", "2i", 0.2743, 0.2525, 0.2959], ["H", "2i", 0.3111, 0.5679, 0.2646], ["H", "2i", 0.4093, 0.5863, 0.609], ["H", "2i", 0.401, 0.814, -0.0061], ["H", "2i", 0.4401, 0.1383, 0.4114], ["H", "2i", 0.4862, 0.4926, 0.1453], ["H", "2i", 0.497, 0.0583, 0.8694], ["H", "2i", 0.5005, 0.2524, 0.734]], "relaxed_in": "r²SCAN+rVV10", "starting_structure": "a measured one from the Crystallography Open Database"}, "ground_state": {"method": "r²SCAN+rVV10", "program": "dft", "energy_above_hull_meV_per_atom": 170, "band_gap_eV": 1.57, "magnetic_order": "antiferromagnetic"}, "run_times": {"this_property": ["HSE06 single point with band energies (68 atoms, 18 k-points, bands at 7 k-points, spin-polarised): 3.0 min on 32 vCPUs (Intel Xeon)."]}}